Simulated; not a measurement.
{"formula": "Zn2FeRh3O8", "space_group": "R-3m", "property": "relaxed structure and formation energy", "method": {"name": "r²SCAN+U (U = 2.5 eV on Fe)", "program": "dft", "known_error": "On oxides and halides with a U in our tests, it missed measured formation enthalpies by 0.03 eV per atom and volumes by 1% on average. Its competing phases and elements may have used one too. Put on one zero, their energies agreed within 0.13 meV per atom in nine of ten, but about one magnetic run in fifty ended in another state."}, "notes": ["A learned potential took the relaxation's first steps, and DFT finished it. No distortion of lower symmetry was looked for, except any that an order of spins or orbitals brings, so the crystal may be unstable against one.", "The hull is built from a list of measured and predicted phases of these elements, in the same method. Most of those were relaxed by a learned potential and then loosely by DFT, which in a few left the potential's cell as it was.", "The energies of the metals with a U, and of O₂, F₂ and Cl₂, each have a shift that is fitted to measured formation enthalpies.", "A label such as O1 counts that element's sites, in the structure's order.", "The formation energy is relative to hcp Zn, Fe's fitted energy, fcc Rh and O₂'s fitted energy.", "Our list of phases has no other structure of this formula, so none was compared.", "Its gap is called direct or indirect in the zone of the magnetic cell, which is twice as large as the crystal's primitive cell and folds its bands.", "In our tests on oxides, the gap in r²SCAN with a U missed measured ones by 0.5 eV on average, and was about as often too wide as too narrow.", "r²SCAN+U can choose the wrong magnetic order, or give one to a crystal that really has none."], "values": {"formation_energy_eV_per_atom": -1.36, "energy_above_hull_meV_per_atom": 0, "band_gap_eV": 1.35, "gap_is_direct": false, "least_direct_gap_eV": 1.41, "density_g_per_cm3": 6.77, "volume_Å3_per_atom": 10.93, "magnetic_order": "antiferromagnetic", "kind_of_order_is_decided_in_this_method": true, "net_moment_μB_per_formula_unit": 0.0, "dimensions_of_bonding": 3, "is_polar": false, "nearest_neighbours_Å": {"Zn–O": 1.97, "Fe–O": 2.03, "Rh–O": 2.05}, "neighbours": {"Zn": "4 O (3 at 1.97 and 1 at 2.00 Å) [ZnO₄ tetrahedron]", "Fe": "6 O at 2.03 Å [FeO₆ octahedron]", "Rh": "6 O at 2.05 Å [RhO₆ octahedron, angles 84 to 96°]", "O1": "1 Zn at 2.00 Å and 3 Rh at 2.05 Å", "O2": "1 Zn at 1.97 Å, 1 Fe at 2.03 Å and 2 Rh at 2.05 Å"}, "shortest_distances_of_other_pairs_Å": {"Fe–Rh": 2.97, "Rh–Rh": 3.03, "Zn–Zn": 3.48, "Zn–Rh": 3.5, "Zn–Fe": 3.57}, "lowest_mixture_of_other_formulas": [{"formula": "ZnRh2O4", "space_group": "Fd-3m", "share_of_atoms": 0.667, "formation_energy_eV_per_atom": -1.229, "structure_is_from": "the Materials Project"}, {"formula": "Zn2Fe3RhO8", "space_group": "R-3m", "share_of_atoms": 0.333, "formation_energy_eV_per_atom": -1.597, "structure_is_by_analogy": true}], "energy_above_that_mixture_meV_per_atom": -8}, "structure": {"cell": {"a": 6.07, "c": 14.383}, "sites": [["Zn", "6c", 0, 0, 0.3792], ["Fe", "3a", 0, 0, 0], ["Rh", "9d", 0.5, 0, 0.5], ["O", "6c", 0, 0, 0.24], ["O", "18h", 0.1539, 0.8461, 0.0856]], "relaxed_in": "r²SCAN+U (U = 2.5 eV on Fe)", "before_relaxation": {"source": "a guess, made by putting other elements into another crystal's structure, and relaxing or resizing it with learned potentials", "space_group": "R-3m", "cell": {"a": 6.07, "c": 14.384}, "sites": [["Zn", "6c", 0, 0, 0.3787], ["Fe", "3a", 0, 0, 0], ["Rh", "9d", 0.5, 0, 0.5], ["O", "6c", 0, 0, 0.2396], ["O", "18h", 0.1538, 0.8462, 0.0855]]}}, "notes_on_the_results": {"notes": ["Through its 4 O, Zn shares corners with 3 Fe and 9 Rh. Through its 6 O, Fe shares edges with 6 Rh, and corners with 6 Zn. Through its 6 O, Rh shares edges with 2 Fe and 4 Rh, and corners with 6 Zn.", "The relaxed crystal is itself among the listed phases, one built by analogy with a form of Zn₂FeCr₃O₈.", "Occupations of the d shells' natural orbitals, out of 1 for each spin, with U = 2.5 eV on Fe: Fe, majority 1.00 × 3, 0.99 × 2 and minority 0.27 × 2, 0.09 × 3."]}, "run_times": {"relaxation_and_ground_state": ["The learned potential PET-OMat, first guess at the structure, which DFT may not use (14 atoms): 9 s on 4 vCPUs (AMD EPYC).", "r²SCAN+U single point, 5 runs (spin-polarised): from 9 s (14 atoms, 4×4×4 k-mesh) to 20 s (14 atoms, 320 k-points) on 4 vCPUs (AMD EPYC), summing to 73 s.", "r²SCAN+U single point, 4 runs (spin-polarised): from 12 s (28 atoms, 32 k-points, light settings) to 33 s (28 atoms, 160 k-points) on 16 vCPUs (AMD EPYC), summing to 72 s.", "r²SCAN+U relaxation (14 atoms, 4×4×4 k-mesh, spin-polarised, 5 steps): 19 s on 4 vCPUs (AMD EPYC).", "r²SCAN+U single point (14 atoms, 4×4×4 k-mesh, light settings): 12 s on 4 vCPUs (AMD EPYC).", "r²SCAN+U single point with band energies, 2 runs (28 atoms, 160 k-points, spin-polarised): 32 s (bands at 30 k-points) and 59 s (bands at 96 k-points) on 16 vCPUs (AMD EPYC).", "Together these used 51 vCPU-minutes."]}}